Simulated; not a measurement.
{"formula": "LuVO4", "space_group": "I4_1/amd", "property": "the phonon spectrum, its stability, and the vibrational entropy and zero-point energy", "method": {"name": "harmonic phonons, starting from the crystal as relaxed in r²SCAN", "program": "dft", "settings": {"functional": "PBEsol"}, "run_in": "PBEsol", "as_run": ["The crystal was first relaxed again in that method, from 12.75 to 12.63 Å³ per atom.", "The LO–TO splitting is from Born charges and ε∞ found by perturbation theory with PBEsol."], "by_quantity": ["standard entropy: PBEsol, harmonic, at 298 K, on the crystal relaxed again in that", "heat capacity: PBEsol, harmonic, at constant volume, at 298 K, on the crystal relaxed again in that", "highest phonon at Γ without LO–TO splitting: PBEsol, harmonic, on the crystal relaxed again in that"], "in_general": "Force constants come from frozen waves, after relaxing the crystal again if the functional is another, and the LO–TO splitting from Born charges. Anharmonicity is left out, so a structure that heat keeps stable can have imaginary modes. Soft modes depend strongly on the cell, and therefore on the functional. Nine in ten simple crystals' entropies lie within 6% of measured ones (76 tests; CRC Handbook; Robie and Hemingway, 1995). The DFT code gives the forces and Born charges. Our own scripts find the force constants and frequencies at the calculated wavevectors. phonopy interpolates between them, and the scripts sum over its modes."}, "notes": ["Dispersion: every mode's frequency in cm⁻¹ along three lines from Γ, in the reciprocal axes of the conventional cell, up to the wave that doubles the primitive cell. A point with * is interpolated. At ζ = 0 the modes have the field of a long wave along that line."], "structure": {"origin_choice": 2, "cell": {"a": 7.016, "c": 6.215}, "sites": [["Lu", "4a", 0, 0.75, 0.125], ["V", "4b", 0, 0.25, 0.375], ["O", "16h", 0, 0.0631, 0.1996]], "relaxed_in": "r²SCAN", "starting_structure": "a measured one from the Crystallography Open Database"}, "values": {"has_no_imaginary_phonon_by_PBEsol": true, "lowest_optical_phonon_at_Γ_(negative_if_imaginary)_by_PBEsol_in_cm⁻¹": 93, "highest_phonon_at_Γ_without_the_LO_shift_by_PBEsol_in_cm⁻¹": 906, "lowest_phonon_among_the_waves_that_double_the_cell_(negative_if_imaginary)_by_PBEsol_in_cm⁻¹": 54, "most_imaginary_phonon_(negative_or_0_if_there_is_none)_by_PBEsol_in_cm⁻¹": 0, "top_of_the_phonon_spectrum_by_PBEsol_in_cm⁻¹": 962, "mean_phonon_frequency_by_PBEsol_in_cm⁻¹": 378, "ratio_of_the_lowest_phonon_gap's_upper_edge_to_its_lower_(1_if_there_is_no_gap)_by_PBEsol": 1.55, "zero-point_energy_by_PBEsol_in_meV_per_atom": 70.3, "vibrational_entropy_at_298_K_by_PBEsol_in_J/(K·mol_of_atoms)": 20.7, "harmonic_heat_capacity_at_298_K_by_PBEsol_in_J/(K·mol_of_atoms)": 18.6}, "notes_on_the_results": {"notes": ["Harmonic phonons with PBEsol, by frozen waves at 4 distinct wavevectors, interpolated by phonopy from a superlattice that is at least 11 Å across. The crystal was first relaxed again in that method, from 12.75 to 12.63 Å³ per atom. The calculation is without spin, as the crystal had no moments in r²SCAN. The LO–TO splitting is from Born charges and ε∞ found by perturbation theory with PBEsol.", "Structure in PBEsol: {\"group\": \"I4_1/amd\", \"origin\": 2, \"cell\": {\"a\": 7.006, \"c\": 6.176}, \"sites\": [[\"Lu\", \"4a\", 0, 0.75, 0.125], [\"V\", \"4b\", 0, 0.25, 0.375], [\"O\", \"16h\", 0, 0.0626, 0.1987]]} Neighbours: Lu has 8 O (4 at 2.24 and 4 at 2.39 Å) [distorted LuO₈ triangular dodecahedron]. V has 4 O at 1.71 Å [VO₄ tetrahedron, angles 101 to 114°]. O has 1 V at 1.71 Å and 2 Lu at 2.24 and 2.39 Å. The shortest Lu–V distance is 3.09 Å, Lu–Lu 3.83 Å and V–V 3.83 Å.", "Stability: no mode is imaginary at the wavevectors that were calculated, and the interpolation finds none between them, though it can miss a weak instability to a uniform strain.", "At Γ the optical modes are at 93, 105 (×2), 114, 156 (×2), 177 (×2), 178, 189, 235 (×2), 246 (×2), 259, 264, 305 (×2), 344, 370, 382 (×2), 438, 442, 478, 793 (×2), 822, 834, 849 (×2), 888 and 906 cm⁻¹. That is without the field of a longitudinal wave, with which the highest is 955 cm⁻¹. The whole spectrum's top is 962 cm⁻¹.", "On the zone's boundary, where a wave doubles the cell, the lowest mode at each point is 54 cm⁻¹ at q = (0, 0, 1), 70 cm⁻¹ at q = (1/2, 0, 1/2) and 76 cm⁻¹ at q = (1/2, 1/2, 0). The softest has 67% of its kinetic energy on Lu, 17% on O and 16% on V, and moves the atoms mostly perpendicular to c. Here q is in the reciprocal axes of the conventional cell.", "Branches, with each element's share of their kinetic energy: 28 from 0 to 507 cm⁻¹ (64% O, 21% Lu, 15% V); 8 from 786 to 962 cm⁻¹ (78% O, 22% V). The gap between them is 279 cm⁻¹ wide, and the frequency of its upper edge is 1.55 times that of its lower edge.", "The mean frequency is 378 cm⁻¹. By element it is 125 for Lu, 427 for V and 429 for O. At 298 K the root-mean-square displacement along one axis, averaged over all directions, is 0.069 Å for Lu, 0.067 Å for V and 0.097 Å for O.", "The zero-point energy is 70.3 meV per atom, and the vibrational free energy, with it, is 40 meV per atom at 298 K, −49 at 600 K and −222 at 1000 K. At 298 K the entropy is 20.7 and the heat capacity at constant volume 18.6 J/(K·mol of atoms), which is 75% of 3R. These leave out anharmonicity and thermal expansion.", "Along (ζ, 0, 0), ζ = 0: 0 (×3), 93, 105 (×2), 114, 156 (×2), 177, 178, 189, 204, 235, 246 (×2), 259, 264, 267, 305 (×2), 344, 370, 382 (×2), 438, 442, 478, 793, 822, 834, 849 (×2), 888, 906, 929; ζ = 1/2*: 48, 60, 95, 103, 123, 128, 138, 154, 169, 177, 181, 196, 208, 226, 238, 249, 250, 267, 270, 297, 319, 327, 334, 378, 395, 428, 447, 479, 792, 816, 835, 855, 877, 887, 896, 926; ζ = 1: 54 (×2), 97 (×2), 109 (×2), 159 (×2), 186 (×2), 195 (×2), 228 (×2), 245 (×2), 258 (×2), 283 (×2), 283 (×2), 368 (×2), 401 (×2), 472 (×2), 786 (×2), 858 (×2), 888 (×2), 904 (×2).", "Along (ζ, ζ, 0), ζ = 0: as above; ζ = 1/4*: 40, 64, 86, 105, 106, 120, 120, 157, 169, 174, 183, 195, 204, 217, 246, 247, 261, 271, 272, 301, 310, 330, 363 (×2), 388, 438, 443, 474, 799, 821, 833, 849, 865, 891, 898, 928; ζ = 1/2: 76 (×2), 112 (×2), 132 (×2), 154 (×2), 173 (×2), 190 (×2), 201 (×2), 250 (×2), 259 (×2), 299 (×2), 325 (×2), 330 (×2), 419 (×2), 459 (×2), 813 (×2), 840 (×2), 885 (×2), 911 (×2).", "Along (0, 0, ζ), ζ = 0: 0 (×3), 93, 105 (×2), 114, 156 (×2), 177 (×2), 178, 235 (×2), 246 (×2), 259, 264, 289, 305 (×2), 344, 370, 382 (×2), 442, 446, 478, 793 (×2), 834, 849 (×2), 888, 906, 954; ζ = 1/2*: 58 (×2), 80 (×2), 114, 130, 134 (×2), 147, 195 (×2), 203, 213, 244 (×2), 262, 271, 290 (×2), 310 (×2), 319, 334 (×2), 370, 412, 449, 506, 801 (×2), 817, 840 (×2), 888, 898, 960; ζ = 1: 54 (×2), 97 (×2), 109 (×2), 159 (×2), 186 (×2), 195 (×2), 228 (×2), 245 (×2), 258 (×2), 283 (×2), 283 (×2), 368 (×2), 401 (×2), 472 (×2), 786 (×2), 858 (×2), 888 (×2), 904 (×2)."]}, "run_times": {"this_calculation": ["PBEsol single point, 30 runs: from 7 s (12 atoms, 256 k-points) to 2.4 min (24 atoms, 64 k-points) on 4 vCPUs, summing to 24 min.", "PBEsol relaxation (12 atoms, 4×4×4 k-mesh, 6 steps): 9 s on 4 vCPUs (AMD EPYC).", "PBEsol single point with band energies, 2 runs (12 atoms, 4×4×4 k-mesh): 8 s (bands at 60 k-points) and 18 s (bands at 4 k-points) on 4 vCPUs.", "PBEsol DFPT permittivity and Born charges with their ground state (12 atoms, 5×5×5 k-mesh, 5×5×5 k-mesh for the density and further k-points of its own for the field's response): 26 s on 4 vCPUs (Intel Xeon).", "phonopy, phonon spectrum and thermal properties from given force constants (12 atoms): 3 s on 4 vCPUs (AMD EPYC).", "phonopy, phonon dispersion from given force constants (12 atoms): 2 s on 4 vCPUs (AMD EPYC).", "Together these used 99 vCPU-minutes."]}}